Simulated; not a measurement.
{"formula": "Cs6OCl4", "space_group": "R-3c", "property": "spin–orbit splittings at the band edges", "method": {"name": "r²SCAN with spin–orbit coupling", "program": "dft", "known_error": "In our tests on 11 semiconductors with no atom heavier than tellurium, r²SCAN's split-off energies were typically 5% under the measured ones (in Carrier and Wei, arXiv:cond-mat/0403409), while its gaps are usually too narrow, and its spin splittings have had only one test against measurement (Sakano et al., arXiv:1205.3005)."}, "notes": ["The bands, and so the gap, were made self-consistent with spin–orbit coupling, with no atom moved.", "The crystal has an inversion, which with time reversal keeps every level twofold, so no band's spins are split.", "The remaining notes are on the crystal's structure and ground state.", "The gap in r²SCAN+rVV10 is typically 20 to 30% too narrow, by our tests."], "values": {"r²SCAN_gap_without_the_coupling_eV": 2.62, "r²SCAN_gap_with_the_coupling_eV": 2.62, "valence_top_at": "Γ", "conduction_bottom_at": "Γ", "valence_spin_splitting_meV": 0, "valence_spin_splitting_coefficient_α_eV_Å": 0, "conduction_spin_splitting_meV": 0, "conduction_spin_splitting_coefficient_α_eV_Å": 0}, "structure": {"cell": {"a": 13.091, "c": 16.623}, "sites": [["Cs", "36f", 0.0334, 0.1907, 0.4008], ["O", "6b", 0, 0, 0], ["Cl", "6a", 0, 0, 0.25], ["Cl", "18e", 0.3834, 0, 0.25]], "relaxed_in": "r²SCAN+rVV10", "starting_structure": "a measured one from the Crystallography Open Database"}, "ground_state": {"method": "r²SCAN+rVV10", "program": "dft", "energy_above_hull_meV_per_atom": 7, "magnetic_order": "none"}, "notes_on_the_results": {"notes": ["Without the coupling, neither edge is a threefold level that lies clear of the other bands, so no split-off energy is given."]}, "run_times": {"this_property": ["r²SCAN single point, 2 runs (22 atoms): 13 s (3×3×3 k-mesh) and 28 s (54 k-points) on 4 vCPUs (AMD EPYC).", "r²SCAN single point with band energies, 2 runs (22 atoms, 3×3×3 k-mesh): 11 s (bands at 11 k-points) and 14 s (bands at 24 k-points) on 16 vCPUs (AMD EPYC).", "r²SCAN+SOC single point with band energies (22 atoms, 3×3×3 k-mesh, with a search for the band edges over many further k-points): 24 s on 16 vCPUs (AMD EPYC).", "Together these used 16 vCPU-minutes."]}}